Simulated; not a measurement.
{"formula": "Hf2TaCo2", "space_group": "Immm", "property": "electric field gradients and quadrupole couplings", "method": {"name": "r²SCAN", "program": "dft", "known_error": "In our tests on 74 crystals, 83 quadrupole couplings of various elements lay typically 10% from the measured ones, and within 25% four times in five, though small ones can be far off."}, "notes": ["The gradients are for atoms at rest. Vzz is the tensor's principal value of largest size. A coupling is the size of eQVzz/h, for the isotope's tabulated quadrupole moment Q (Stone, IAEA, INDC(NDS)-0833, 2021).", "Spin–orbit coupling is left out, which can move the gradients at and beside Hf and Ta. In our tests it moved some heavy elements' by next to nothing, and Bi's in Bi₂Se₃ by over half.", "The remaining notes are on the crystal's structure and ground state.", "r²SCAN puts the magnetic metals Cr, Fe and Co too low in energy beside many of their compounds, so one that has been made can seem unstable, most of all where that element is among its competing phases."], "caution": "Some of these results are doubtful; see the notes after them.", "structure": {"cell": {"a": 3.847, "b": 5.275, "c": 8.105}, "sites": [["Hf", "4i", 0, 0, 0.2982], ["Ta", "2b", 0, 0.5, 0.5], ["Co", "4g", 0, 0.272, 0]], "relaxed_in": "r²SCAN", "starting_structure": "a calculated one from the Alexandria database"}, "values": {"sites": {"Hf": {"Vzz_1e21_V_per_m2": -8.74, "asymmetry": 0.98, "isotope": "177Hf", "quadrupole_coupling_size_MHz": 712, "highest_NQR_line_MHz": 137}, "Ta": {"Vzz_1e21_V_per_m2": 31.1, "asymmetry": 0.19, "isotope": "181Ta", "quadrupole_coupling_size_MHz": 2382, "highest_NQR_line_MHz": 509}, "Co": {"Vzz_1e21_V_per_m2": 0.75, "asymmetry": 0.2, "Vzz_axis": "along a", "isotope": "59Co", "quadrupole_coupling_size_MHz": 7.65, "highest_NQR_line_MHz": 1.63}}}, "ground_state": {"method": "r²SCAN", "program": "dft", "energy_above_hull_meV_per_atom": 152, "magnetic_order": "none"}, "notes_on_the_results": {"notes": ["By Löwdin's projections, Co's d orbitals hold 7.88 electrons, and dxy + dx²−y² − (dxz + dyz)/2 − dz² is +0.01, with z along the axis of Vzz. These counts move charge from anions to cations, so they compare only between sites with like neighbours, and to about 0.03 electron. A positive imbalance makes Vzz more positive, but uneven p orbitals, which aren't counted, often outweigh it.", "At Hf and Ta, a coarser mesh of k-points may change the gradient by up to a quarter, or by 0.04 × 10²¹ V/m² where it is small.", "Where the asymmetry is near 1, Vzz's sign and axis say little."]}, "run_times": {"this_property": ["r²SCAN single point with electric field gradients (5 atoms, 5,400 k-points): 22 s on 16 vCPUs (AMD EPYC).", "r²SCAN single point with electric field gradients (5 atoms, 2,304 k-points): 35 s on 4 vCPUs (AMD EPYC).", "r²SCAN single point (5 atoms, 1,080 k-points): 25 s on 4 vCPUs (AMD EPYC).", "Together these used 9.9 vCPU-minutes."]}}